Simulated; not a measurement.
{"fragment": "Al(CH3)3", "formula": "AlC3H9", "covered_by": "Me-amd*, 5 in the cell, or 3.1 a nm²", "abbreviations": {"Me-amd": "N,N'-dimethylacetamidinate, C4H9N2"}, "face": "Ru(0001)", "about": "Part of a network of reactions for the thermal atomic layer deposition of Ru on itself. The slab was cut from the crystal at rev-vdW-DF2's lattice (a = 2.711, c = 4.276 Å), and is 6.4 Å thick, with its lowest 50% of atoms held. In rev-vdW-DF2's tests of this slab with Cl, CO and an adatom, a finer k-mesh than the energies' moved an energy of adsorption by up to 0.01 eV (0.5%), a wider cell (where the site was the same) by 0.01 eV (0.6%), and more held layers by 0.07 eV (3.3%), where the percentages are of those energies' mean size.", "method": "Plane-wave PAW DFT in our DFT code. rev-vdW-DF2 made the structures and vibrations, from starts that learned potentials proposed, and r²SCAN+rVV10, optB88-vdW and RPBE are single points on those structures. optB88-vdW is close kin to rev-vdW-DF2, so their agreement shows little. RPBE has no dispersion, so it binds large fragments too weakly, to the slab and to each other. A star marks what is adsorbed. Energies are electronic, with no zero-point energy unless they say so. PET-MAD ran with D3 dispersion. The slab is Ru100, with its lowest 50 atoms held, in a cell of 1.59 nm² by 27.5 Å, with a dipole correction. Its k-mesh is 2×2 shifted for structures and 3×3 shifted for energies, which are extrapolated from a Gaussian smearing of 0.2 eV. Each energy had a search for lower electronic states. rev-vdW-DF2's also tested for a magnet, and the other methods have spin only where it found one. In a bond or a structure the slab's atoms are marked (s) and the layer's (l), and z is from the slab's highest atom under the layer alone. Atoms count as bonded within 1.22 times the sum of their covalent radii plus 0.1 Å, and hollows of different stacking aren't told apart. Wavenumbers are with the slab held still, so by the reduced mass the stretch of a bond to one of its atoms is too low, by up to about half where that atom is much the lighter. The layer is held still too, so the stretch of a heavy atom's bond to one of its light atoms can be several times too low. The layer's copies are spectators, and whatever the equation names is added to them. Every structure has that same count, which stay whole on the slab but are arranged anew, and its energy is taken against the layer alone, as its own search arranged it, which needn't be the lowest way. What is added can squeeze the spectators into the rest of a small cell, which can cost more than on a wide face at this coverage. Only a metal atom that is added, bare or in a complex, may bond to spectators, and not if one of its ligands is their like. Any other bond to one counts as another species, and so as another step. Whether such a layer would form, or last at a process's temperature, isn't tested here.", "the_layer_alone_in_rev-vdW-DF2": {"copies_by_their_bonds": {"N to 1 Ru (×2)": 3, "N to 1 Ru; N to 2 Ru": 2}}, "known_errors": ["Against 9 binding energies of H, O and small molecules on Ru, Rh and Ir, derived from measurements, the mean absolute error was 0.33 eV (29% of the mean size) in rev-vdW-DF2, 0.49 (43%) in r²SCAN+rVV10, 0.33 (29%) in optB88-vdW and 0.29 (25%) in RPBE. In rev-vdW-DF2, all of them were too strong. RPBE's error is mostly that of NH₃ and two alkanes, which it binds too weakly or not at all. In rev-vdW-DF2, 7 differences between them of over 0.2 eV (0.61 on average) were 25% off, and 100% had the right sign. So rev-vdW-DF2 missed our pass mark (0.2 eV and 25%, with differences under 50% off and 85% right in sign). Trends between faces are barely tested. No measured case had a halogen, a precursor or a large ligand, or was on Mo or a compound.", "In all 26 whole reactions that were checked against tabulated enthalpies (of metal halides, carbonyls and RuO₄), all four methods put the way from the gaseous precursor to the film too far uphill, by a mean 1.6 to 1.9 eV a molecule (47% to 57% of the mean size). Their spread doesn't show this error, and how it's shared among the steps is unknown.", "That check is of clean faces. Among spectators only two values were checked, water's binding among O on Ru and CO's barrier to burning among O on Rh (with 0.44 of a layer, against the measured 0.5), and the mean absolute error was 0.18 eV (20% of the mean size) in rev-vdW-DF2, 0.33 (37%) in r²SCAN+rVV10, 0.18 (21%) in optB88-vdW and 0.27 (30%) in RPBE. These are too few for a pass.", "A lower arrangement may exist. A fragment that is no step's reactant has seldom had such a start.", "Of 161 random states and tops on covered faces, a search twice as long from another seed found one lower by over 0.1 eV for 29 (18%), by 1.12 eV at most, and only a higher one for 25. It found one for 1 of the 2 that had none.", "In 14 random cases with no spin in the narrower cells, VASP's r²SCAN+rVV10 gave the saddles' heights over their two ends within 0.008 eV of this program's on average (1.0% of their mean size), and 0.04 eV at worst."], "search": "The learned potential PET-MAD relaxed 56 starts, and then 48 changes to the lowest. The starts brought the free molecule down onto the layer or into a hole in it, or took its poses from the clean face, so a lower form may lie behind a barrier. Some were set aside, as it broke up (6 starts); two spectators came within bonding distance (1 start); a spectator broke up (1 start). Another learned potential relaxed the lowest again. DFT relaxed 5 of the proposed structures.", "reaction": "Al(CH3)3(g) → Al(CH3)3*", "its_energy_eV": {"covered": {"rev-vdW-DF2": -0.48, "r²SCAN+rVV10": -0.57, "optB88-vdW": -0.64, "RPBE": 0.27, "range": "0.91 eV, 186% of their mean size (0.16 eV without RPBE)", "signs": "differ, but only by RPBE's"}, "clean": {"rev-vdW-DF2": -1.86, "r²SCAN+rVV10": -2.34, "optB88-vdW": -1.74, "RPBE": -0.36}}, "rise_from_the_clean_face_eV": {"rev-vdW-DF2": 1.39, "r²SCAN+rVV10": 1.77, "optB88-vdW": 1.09, "RPBE": 0.62, "range": "1.15 eV, 94% of their mean size (0.68 eV without RPBE)", "signs": "agree"}, "entrance": "PET-MAD pressed the molecule through the layer onto the slab and lifted it off in several ways, and DFT relaxed only the highest point of the lowest one or two, with the height of its centre held and springs that keep its bonds from stretching far, which can raise it. A point whose layer then moved by over 0.8 Å is passed over, so the easiest way in may be lower. It lay 6.2 Å from the slab, and at 0.10 eV against the free molecule in rev-vdW-DF2. So no clear barrier over the gas was seen, but the potential may hide one further in. The layer moved by up to 0.5 Å in that relaxation, so a point further in may lie higher.", "in_rev-vdW-DF2": {"bonded": "it lies clear of the slab", "bonded_on_the_clean_face": "Al to 3 Ru; C to 1 Ru (×3)", "bonds_to_the_slab_Å": "none, and the nearest contact is 4.30 Å", "own_bonds_Å": {"Al1–C2": 1.97, "Al1–C6": 1.97, "Al1–C10": 1.97}, "bader_charge_e": -0.01, "bader_charges_e": {"Al1": 2.25, "C2": -0.71, "C6": -0.72, "C10": -0.72}, "work_function_eV": {"the_layer_alone": 2.63, "with_it": 2.81}, "wavenumbers_cm-1": "31 46 50 55 63 83 95 103 121 167 177 186 507 542 568 580 622 631 693 726 730 1179 1181 1185 1397 1397 1401 1404 1406 1408 2917 2917 2918 2976 2981 2985 2989 3003 3009", "to_the_nearest_spectators_Å": ["H11–H(l) 2.33", "Al1–H(l) 2.36", "H5–H(l) 2.45"], "structure_Å": "Al1 0.00 0.00 5.91; C2 1.13 1.42 6.68; H3 0.58 2.33 6.95; H4 1.61 1.04 7.60; H5 1.95 1.71 6.00; C6 0.89 -1.60 5.18; H7 0.90 -1.60 4.08; H8 0.38 -2.53 5.48; H9 1.94 -1.67 5.51; C10 -1.95 0.01 6.19; H11 -2.51 -0.33 5.30; H12 -2.22 -0.69 7.00; H13 -2.34 1.00 6.47; H(l) -2.79 -1.30 3.20; H(l) -0.62 0.73 3.75; H(l) 3.91 1.81 4.54"}, "notes": ["Some of the clean face's values are from a cell of another width.", "Al(CH3)3* is bound differently on the clean face (Al to 3 Ru; C to 1 Ru (×3)), so the two faces' values are of unlike states."], "doubts": ["Some of these results are doubtful; see the notes after them."], "notes_on_the_results": {"doubts": ["Al(CH3)3* has a pose 0.31 eV lower in rev-vdW-DF2 that counts as broken, though its Al–C distance is only 2.81 Å, so its energy depends on where a bond is taken to end.", "In rev-vdW-DF2 2 of 5 starts of Al(CH3)3* didn't stay as they were. The lowest of those became Al(CH3)* + 2 CH3*, 0.31 eV below the given state, which may be short-lived.", "On PET-MAD 8 of 56 starts of Al(CH3)3* broke up, so it may split where it reaches the slab, as most of those starts put it in a ready hole in the layer. Its state is only the lowest that stayed whole.", "In rev-vdW-DF2 2 of 5 starts of Al(CH3)3* on the clean face didn't stay as they were. The lowest of those became Al(CH3)* + 2 CH3*, 0.56 eV below the given state, which may be short-lived."]}, "run_times": ["a search for a fragment's layers with the learned potential PET-MAD (220 atoms): 5,787 s on 16 vCPUs (AMD EPYC).", "anneals by molecular dynamics, and relaxations with a learned potential, and not DFT (175 atoms): 136 s on one shared H100.", "relaxations with a learned potential, and not DFT, 2 runs (175 to 188 atoms): 3 to 5 s each on one shared H100.", "rev-vdW-DF2 relaxation of a slab in our DFT code, 9 runs (175 to 188 atoms): 212 to 1,424 s each on 16 vCPUs (AMD EPYC, Intel Xeon).", "rev-vdW-DF2 single point on a slab in our DFT code, with a search for lower electronic states, 3 runs (175 atoms): 83 to 777 s each on 16 vCPUs (AMD EPYC).", "a search for a fragment's poses with the learned potential PET-MAD (113 atoms): 1,029 s on 16 vCPUs (AMD EPYC).", "a search for a fragment's poses among spectators with the learned potential PET-MAD (188 atoms): 2,688 s on 16 vCPUs (AMD EPYC).", "a run of our DFT code that needed more memory, 4 runs (175 to 188 atoms): 310 to 1,231 s each on 16 vCPUs (AMD EPYC, Intel Xeon).", "rev-vdW-DF2 single point on a slab in our DFT code, with a search for lower electronic states, 4 runs (175 to 188 atoms): 527 to 1,927 s each on 32 vCPUs (AMD EPYC, Intel Xeon).", "r²SCAN+rVV10 single point on a slab in our DFT code, with a search for lower electronic states, 4 runs (175 to 188 atoms): 465 to 1,185 s each on 16 vCPUs (AMD EPYC, Intel Xeon).", "optB88-vdW single point on a slab in our DFT code, with a search for lower electronic states, 4 runs (175 to 188 atoms): 170 to 328 s each on 16 vCPUs (AMD EPYC, Intel Xeon).", "RPBE single point on a slab in our DFT code, with a search for lower electronic states, 4 runs (175 to 188 atoms): 134 to 417 s each on 16 vCPUs (AMD EPYC, Intel Xeon).", "rev-vdW-DF2 force constants of an adsorbate by finite differences in our DFT code, 3 runs (188 atoms): 948 to 1,552 s each on 16 vCPUs (AMD EPYC).", "rev-vdW-DF2 relaxation with a molecule's height held in our DFT code, with the learned potential PET-MAD choosing the steps (188 atoms): 458 s on 16 vCPUs (Intel Xeon)."]}